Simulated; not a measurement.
{"formula": "CsAg(NO3)2", "space_group": "C2/m", "property": "lattice thermal conductivity", "of": {"temperature_K": 600}, "method": {"name": "the phonons' Boltzmann equation with three-phonon, four-phonon and isotope scattering, and wave-like tunnelling between branches, on forces from r²SCAN", "program": "The DFT code, phono3py 4.13 and FourPhonon 1.3, with our own scripts for the force constants", "known_error": "In our tests near 300 K, some in PBEsol, crystals that were too anharmonic for this method or had imaginary modes came out at 0.3 to 4 times the measured value."}, "notes": ["The crystal is taken as perfectly ordered, and any mixing of its elements on one kind of site, as in a solid solution, would usually lower the conductivity, and greatly if their masses differ widely.", "An element's sites are numbered in the order in which the structure lists them.", "Wavevectors q are in the reciprocal axes of the conventional cell.", "The remaining notes are on the crystal's structure and ground state.", "r²SCAN puts Cu's and Ag's filled d levels too high, so such a compound's gap is typically 0.8 to 1.5 eV too narrow, and can close."], "caution": "Some of these results are doubtful; see the notes after them.", "structure": {"cell": {"a": 20.633, "b": 5.572, "c": 5.496, "beta": 96.13}, "sites": [["Cs", "4i", 0.0905, 0, 0.286], ["Ag", "4i", 0.3213, 0, 0.1796], ["N", "4i", 0.2597, 0, 0.6617], ["N", "4i", 0.4611, 0, 0.2344], ["O", "4i", 0.2186, 0, 0.8127], ["O", "4i", 0.2408, 0, 0.436], ["O", "4i", 0.3196, 0, 0.7322], ["O", "4i", 0.4786, 0, 0.7414], ["O", "8j", 0.0702, 0.3051, 0.7781]], "relaxed_in": "r²SCAN", "starting_structure": "a calculated one from the Materials Project"}, "values": {"conductivity_W_per_m_K": null}, "ground_state": {"method": "r²SCAN", "program": "dft", "energy_above_hull_meV_per_atom": 0, "magnetic_order": "none"}, "notes_on_the_results": {"notes": ["The conductivity isn't settled, since at 600 K the calculated widths of its phonons are on average 76.3% of their frequencies, counting none as over 100%, and we trust this perturbation theory only up to 8%. Without four-phonon scattering, whose calculated rates are unsure once they are so high, the mean width would be 26.3%. The fitted force constants give no imaginary phonon.", "The solution itself came to 2.01 W/(m K), as a mean over directions. That and the figures below may be far off, and count as no values. In our tests, crystals that were too anharmonic mostly came out at 0.4 to 0.9 times their measured conductivities, but CuI at 4 times. The force constants were fitted to the forces in 70 randomly displaced supercells, with Born charges found by perturbation theory with r²SCAN.", "By direction, the solution came to 3.22 W/(m K) along a, 1.47 along b and 1.35 along c.", "The heat capacity is 2.23 MJ/(m³ K). In displacements as large as classical thermal motion's, the cubic forces are 20% of the harmonic ones. The strongest bonds set that figure, which says little of a loosely held atom. Over all the modes, most of which carry little heat, the phonons' widths are on average 76.3% of their frequencies, and would be 26.3% without four-phonon scattering. Four-phonon collisions make 80% of the scattering of those that carry the heat.", "Half of the heat is carried by phonons below 29 cm⁻¹, and nine tenths below 225, in a spectrum that reaches 1506 and whose widest gap runs from 239 to 717. Half is carried by free paths of over 0.15 nm, in modes that hold 1.1% of the heat capacity. Half is carried by phonons that are faster than 1.4 km/s, and half by those that live longer than 0.14 ps. These medians follow whichever modes still carry the heat, so more scattering can raise them. Those figures are of the mean over directions. In the worst one, half of the heat is carried by modes that hold 0.77% of the heat capacity, and the carriers' velocities have a median component that way of 0.90 km/s, and their lifetimes a median of 0.11 ps. In the best, those are 0.08%, 1.0 km/s and 0.35 ps.", "By frequency, in steps of 100 cm⁻¹ from zero, the shares of the heat are 72, 10, 10, 0, 0, 0, 0, 1 and 2%, with 5% above 900. By branch, counted from the lowest at each wavevector, the first 6 carry 32, 8, 5, 8, 2 and 4%, and the other 54 together 40%.", "These are the 8 modes with the largest shares of the heat on this mesh of 378 wavevectors, each with its number of equivalent wavevectors, its frequency, speed and lifetime, and their joint share: branch 1 at q = (1/3, 0, 0), ×2, 6 cm⁻¹, 1.4 km/s, 11 ps, 14.2%; branch 4 at q = (0, 0, 1/9), ×2, 24 cm⁻¹, 3.2 km/s, 0.32 ps, 3.1%; branch 3 at q = (1/3, 0, 0), ×2, 18 cm⁻¹, 3.2 km/s, 0.35 ps, 2.4%; branch 4 at q = (1/3, 0, −1/9), ×2, 25 cm⁻¹, 2.7 km/s, 0.36 ps, 2.2%; branch 1 at q = (1/3, 1/7, 0), ×4, 12 cm⁻¹, 1.3 km/s, 0.66 ps, 2.1%; branch 1 at q = (0, 0, 1/9), ×2, 4 cm⁻¹, 0.89 km/s, 2.7 ps, 2.1%; branch 2 at q = (1/3, 0, 0), ×2, 8 cm⁻¹, 1.4 km/s, 1.2 ps, 1.6%; branch 1 at q = (1/3, 1/7, −1/9), ×4, 16 cm⁻¹, 1.6 km/s, 0.40 ps, 1.6%. The modes nearest Γ also stand for the longer waves that the mesh misses, so their shares, and those of the lowest frequencies, depend on the mesh. The four-phonon rates are sampled at random, so the lifetime and share of a mode that is scattered mostly that way can be far off.", "It would be 7% higher without four-phonon scattering, the same with one isotope of each element, and the same by relaxation times, which treat every collision as resisting the flow. Tunnelling between modes gives 99% of it, or 2.0 W/(m K), which is left out of the shares of the heat above. In grains of 100 nm, whose walls scatter every phonon, it is 2.01 W/(m K), or 100% as much. That includes 2.0 W/(m K) of tunnelling, which was calculated again with the walls' scattering added to the modes' widths. Of the heat in those grains, tunnelling aside, half is carried below 30 cm⁻¹ and nine tenths below 225, and the lowest three branches carry 45%. With tunnelling, the conductivity within such a grain is 3.22 W/(m K) along a, 1.47 along b and 1.35 along c. Tunnelling isn't calculated again for the mean values without four-phonon scattering and with one isotope of each element, but is held at 2.0 W/(m K).", "By the fitted force constants, the lowest optical mode at Γ is 28 cm⁻¹, moving the atoms mostly along b, with 76% of its kinetic energy on Ag and 14% on Cs; and the lowest mode of the waves that double the cell, at the zone-boundary point q = (1, 0, 0), is 14 cm⁻¹, moving the atoms mostly along c, with 65% of its kinetic energy on Cs and 23% on O (12% on O5). Under 40 cm⁻¹ the fit can be off by tens of cm⁻¹, and can hide a weak instability. A mode can be low because its atoms are heavy, so these shares needn't show which atom is held most loosely.", "At 600 K its phonons are strongly damped. Heat then also shifts their frequencies, which is left out, and can change the value by a third or more. The widths and the four-phonon share may be too high, and the conductivity too low, since the crystal has stiff bonds, with phonons up to 1506 cm⁻¹, and where such bonds swing, as in a molecular ion, this method can overstate four-phonon scattering.", "In its harmonic spectrum, by frozen waves, a mode at Γ or on the zone's boundary is too soft, beside the calculation's noise, to be sure of its frequency or that it's real."]}, "run_times": {"this_property": ["Drawing of randomly displaced supercells: 2 s on 4 vCPUs (AMD EPYC).", "r²SCAN single point, 16 runs: from 16 s to 19 s (both of those: 60 atoms, 4 k-points) on 4 vCPUs (AMD EPYC), summing to 4.5 min.", "r²SCAN single point, 58 runs: from 6 s (100 atoms, 2 k-points) to 21 s (100 atoms, 2×2×2 k-mesh) on 16 vCPUs (AMD EPYC), summing to 11 min.", "r²SCAN DFPT permittivity and Born charges with their ground state (20 atoms, 36 k-points, further k-points of its own for the field's response): 18 s on 16 vCPUs (AMD EPYC).", "phono3py and FourPhonon, phonon Boltzmann transport with three-phonon scattering and randomly sampled four-phonon processes, after a fit of force constants to given forces (20 atoms, 378 three-phonon q-points): 5.5 min on 16 vCPUs (Intel Xeon).", "Together these used 4.9 vCPU-hours."]}}